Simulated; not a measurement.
{"formula": "KPb2Cl5", "space_group": "P2_1/c", "property": "the elastic constants, and the bulk, shear and Young's moduli", "method": {"name": "small strains, starting from the crystal as relaxed in r²SCAN+rVV10", "program": "our DFT code", "run_in": "r²SCAN+rVV10", "as_run": ["Our DFT code strained the relaxed crystal, in r²SCAN+rVV10."], "in_general": "The cell is strained slightly along each independent direction, its atoms are relaxed, and the elastic constants are read from the stresses, in the ground state's own method and magnetic order. The moduli are Hill's means for a dense polycrystal at 0 K. They say how a perfect crystal gives at first, and nothing of when it yields or breaks. Our DFT code, VASP or ABINIT gives the forces and stresses, and our own scripts fit the constants to them. Outside our DFT code they also relax the atoms, and they correct VASP's stress for its cutoff."}, "notes": ["Our DFT code strained the relaxed crystal, in r²SCAN+rVV10."], "structure": {"cell": {"a": 8.81, "b": 7.871, "c": 12.409, "beta": 89.98}, "sites": [["K", "4e", 0.0088, 0.0513, 0.3302], ["Pb", "4e", 0.2449, 0.5689, 0.4931], ["Pb", "4e", 0.5065, 0.0124, 0.3248], ["Cl", "4e", 0.0422, 0.1786, 0.0843], ["Cl", "4e", 0.2638, 0.6891, 0.7222], ["Cl", "4e", 0.2702, 0.156, 0.8113], ["Cl", "4e", 0.2747, 0.5386, 0.9988], ["Cl", "4e", 0.4571, 0.1671, 0.0978]], "relaxed_in": "r²SCAN+rVV10", "starting_structure": "a measured one from the Crystallography Open Database"}, "values": {"bulk_modulus_in_GPa": 29, "shear_modulus_in_GPa": 14, "Young's_modulus_in_GPa": 35}, "notes_on_the_results": {"notes": ["Elastic constants in GPa (atoms relaxed under strains of about 1%, x along a and y in the plane of a and b): C₁₁ = 49.8, C₁₂ = 23.4, C₁₃ = 23.9, C₂₂ = 42.3, C₂₃ = 17.8, C₃₃ = 42.1, C₄₄ = 13.7, C₅₅ = 14.1, C₆₆ = 17.8, C₁₅ = 0.7, C₂₅ = 0.0, C₃₅ = 0.1, C₄₆ = 0.2.", "A polycrystal, by Hill's mean: bulk modulus 29.1 GPa, shear modulus 13.5 GPa, Young's modulus 35.1 GPa, Poisson's ratio 0.30."]}, "run_times": {"this_calculation": ["Our DFT code, r²SCAN+rVV10 relaxation in a fixed cell for the elastic constants, 9 runs (32 atoms, 24 k-points): from 73 s (1 step) to 6.6 min (6 steps) on 16 vCPUs (Intel Xeon), summing to 43 min."]}}